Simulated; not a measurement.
{"formula": "BaCa2ZnO4", "space_group": "Cmcm", "property": "elastic stiffness", "method": {"name": "r²SCAN, from the stresses under strains of about 1% with the atoms relaxed, at 0 K", "program": "dft", "known_error": "In our tests of r²SCAN on semiconductors and insulators without moments, the bulk modulus was typically 6% from the measured one (167 crystals), and the shear modulus 4%, mostly too high (57)."}, "notes": ["The constants are the independent ones, in Voigt's notation, with x along a and y in the plane of a and b.", "The first three moduli are a polycrystal's, as Hill's means of Reuss's and Voigt's bounds, and they give the sound speeds and the Debye temperature. The hydrostatic bulk modulus is a single crystal's, in the limit of zero pressure. The minimum conductivity is Cahill's estimate of what vibrations alone would carry in the same solid fully disordered, at high temperature, and isn't the crystal's.", "An elastically stable crystal can still have unstable vibrations.", "The remaining notes are on the crystal's structure and ground state.", "The gap in r²SCAN is typically 20 to 30% too narrow, by our tests."], "values": {"bulk_modulus_GPa": 104, "shear_modulus_GPa": 57.7, "young_modulus_GPa": 146, "poisson_ratio": 0.27, "elastically_stable": true, "elastic_constants_GPa": {"C11": 201, "C12": 66.3, "C13": 55.6, "C22": 204, "C23": 55.8, "C33": 179, "C44": 39.4, "C55": 58.8, "C66": 60.9}, "density_g_per_cm3": 4.84, "hydrostatic_bulk_modulus_GPa": 104, "bulk_modulus_bounds_GPa": [104, 104], "shear_modulus_bounds_GPa": [56.5, 58.9], "universal_anisotropy_index": 0.22, "bulk_over_shear_modulus": 1.8, "young_moduli_along_x_y_z_GPa": [171, 174, 156], "linear_compressibilities_along_x_y_z_per_TPa": [2.98, 2.91, 3.76], "longitudinal_sound_speed_km_per_s": 6.11, "transverse_sound_speed_km_per_s": 3.45, "mean_sound_speed_km_per_s": 3.84, "debye_temperature_K": 465, "minimum_lattice_thermal_conductivity_W_per_m_K": 1.2}, "structure": {"cell": {"a": 3.454, "b": 11.726, "c": 11.747}, "sites": [["Ba", "4c", 0, 0.1065, 0.25], ["Ca", "8f", 0, 0.3695, 0.0438], ["Zn", "4c", 0, 0.8372, 0.25], ["O", "4a", 0, 0, 0], ["O", "4c", 0, 0.4251, 0.25], ["O", "8f", 0, 0.2607, 0.6177]], "relaxed_in": "r²SCAN", "starting_structure": "a calculated one from the Alexandria database"}, "ground_state": {"method": "r²SCAN", "program": "dft", "energy_above_hull_meV_per_atom": 24, "magnetic_order": "none"}, "run_times": {"this_property": ["r²SCAN relaxation in a fixed cell for the elastic constants, 7 runs (16 atoms, 80 k-points): from 9 s (1 step) to 16 s (5 steps) on 16 vCPUs (AMD EPYC), summing to 89 s."]}}